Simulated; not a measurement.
{"series": "The ions of Cu(NH2)X, in the gas", "what_changes": "the ligand X", "about": "These values are gathered from the members' own records, and the series may have further members that aren't given here. A pair of members is compared in the methods that have both. The methods disagree on it if two put it in opposite orders, each by more than any stated margin, and it's otherwise too close to tell if one is within that margin. Signs are counted likewise. A percentage is null where the mean size is within the margin. Agreement between methods doesn't show that they're right.", "quantities": [{"quantity": "the vertical ionisation energy, in eV", "methods_and_checks": ["Single points in PySCF, in a triple-zeta basis with diffuse functions (quadruple zeta for CCSD(T)), on ωB97X-D3(BJ) structures, with a shared spin–orbit shift and, unless the value is vertical, zero-point energy. A member may never have been made. The check that follows covers only the members that are marked as within it. On 24 measured vertical ionisation energies of transition metals' compounds (d⁰ and d¹⁰ halides and oxides, metallocenes and two carbonyls), ωB97M-V is off by a mean of 0.22 eV (2.3%), which passes the limit of 5% that was set beforehand, as do its trends."], "members": [{"member": "CuF(NH2) (X = F)", "ωB97M-V": 10.07, "PBE0-D3(BJ)": 10.0, "r²SCAN-D4": 10.13, "B2GP-PLYP-D3(BJ)": 9.82, "CCSD(T)": 10.08}, {"member": "CuCl(NH2) (X = Cl)", "note": "In ωB97M-V, CuCl(NH2)⁺ at the neutral's structure is a mixture of spins (⟨S²⟩ is 0.89, against 0.00 for a pure singlet), and no energy is corrected for that. In B2GP-PLYP-D3(BJ), CuCl(NH2)⁺ at the neutral's structure slid away from the electronic state that it started in. Its own record has more doubts.", "ωB97M-V": 9.85, "PBE0-D3(BJ)": 9.77, "r²SCAN-D4": 9.71, "B2GP-PLYP-D3(BJ)": 9.92, "CCSD(T)": 9.92}, {"member": "Cu(NH2)2 (X = NH2, amido)", "note": "The double hybrid lies 0.77 eV outside the other functionals' range for this value. Either side may be wrong, as where one determinant describes a species badly. In ωB97M-V, Cu(NH2)2⁺ at the neutral's structure is a mixture of spins (⟨S²⟩ is 0.91, against 0.00 for a pure singlet), and no energy is corrected for that.", "ωB97M-V": 8.11, "PBE0-D3(BJ)": 8.08, "r²SCAN-D4": 8.05, "B2GP-PLYP-D3(BJ)": 7.29, "CCSD(T)": 8.02}, {"member": "Cu(NH2)(acac) (X = acac, acetylacetonato)", "note": "In ωB97M-V, Cu(NH2)(acac)⁺ at the neutral's structure is a mixture of spins (⟨S²⟩ is 0.75, against 0.00 for a pure singlet), and no energy is corrected for that.", "ωB97M-V": 8.26, "PBE0-D3(BJ)": 8.04, "r²SCAN-D4": 7.68, "B2GP-PLYP-D3(BJ)": 8.39}], "agreement": {"margin": 0.05, "all methods": {"on_each_member's_sign": {"agree": 4, "disagree": 0}, "on_each_pair's_order": {"agree": 4, "disagree": 2}}, "PBE0-D3(BJ) against ωB97M-V": {"on_each_member's_sign": {"agree": 4, "disagree": 0}, "on_each_pair's_order": {"agree": 5, "disagree": 0, "too_close_to_tell": 1}, "mean_difference": -0.1, "mean_absolute_difference_as_percent_of_the_mean_size": 1.1, "mean_absolute_difference_in_changes_between_members_as_percent_of_their_mean_size": 7.8}, "r²SCAN-D4 against ωB97M-V": {"on_each_member's_sign": {"agree": 4, "disagree": 0}, "on_each_pair's_order": {"agree": 5, "disagree": 1}, "mean_difference": -0.18, "mean_absolute_difference_as_percent_of_the_mean_size": 2.3, "mean_absolute_difference_in_changes_between_members_as_percent_of_their_mean_size": 26.8}, "B2GP-PLYP-D3(BJ) against ωB97M-V": {"on_each_member's_sign": {"agree": 4, "disagree": 0}, "on_each_pair's_order": {"agree": 5, "disagree": 1}, "mean_difference": -0.217, "mean_absolute_difference_as_percent_of_the_mean_size": 3.5, "mean_absolute_difference_in_changes_between_members_as_percent_of_their_mean_size": 42.4}, "CCSD(T) against ωB97M-V": {"on_each_member's_sign": {"agree": 3, "disagree": 0}, "on_each_pair's_order": {"agree": 3, "disagree": 0}, "mean_difference": -0.00333, "mean_absolute_difference_as_percent_of_the_mean_size": 0.6, "mean_absolute_difference_in_changes_between_members_as_percent_of_their_mean_size": 8.2}}}, {"quantity": "the adiabatic ionisation energy, in eV", "methods_and_checks": ["Single points in PySCF, in a triple-zeta basis with diffuse functions (quadruple zeta for CCSD(T)), on ωB97X-D3(BJ) structures, with a shared spin–orbit shift and, unless the value is vertical, zero-point energy. A member may never have been made. Each ion has the lowest form that any start reached. Other isomers weren't searched for, and may lie lower. The check that follows covers only the members that are marked as within it. On 23 measured adiabatic ionisation energies of transition metals' compounds (small oxides, carbonyls, Cp compounds and three monofluorides), ωB97M-V is off by a mean of 0.22 eV (2.9%), which passes the limit of 5% that was set beforehand, as do its trends."], "members": [{"member": "CuF(NH2) (X = F)", "note": "The singlet of CuF(NH2)⁺ lies too close to its triplet to be sure of its spin.", "ωB97M-V": 9.86, "PBE0-D3(BJ)": 9.82, "r²SCAN-D4": 10.03, "B2GP-PLYP-D3(BJ)": 9.59, "CCSD(T)": 9.88}, {"member": "CuCl(NH2) (X = Cl)", "note": "CuCl(NH2)⁺ has 1 new Cl–N contact at a bonding distance (1.74 Å). So this value isn't comparable with an intact ion's. The double hybrid lies 0.69 eV outside the other functionals' range for this value. Either side may be wrong, as where one determinant describes a species badly.", "ωB97M-V": 9.04, "PBE0-D3(BJ)": 9.26, "r²SCAN-D4": 9.92, "B2GP-PLYP-D3(BJ)": 8.35, "CCSD(T)": 9.05}, {"member": "Cu(NH2)2 (X = NH2, amido)", "note": "Cu(NH2)2⁺ has 1 new N–N contact at a bonding distance (1.44 Å). So this value isn't comparable with an intact ion's. In r²SCAN-D4 the adiabatic ionisation energy is above the vertical one, by up to 0.34 eV in electronic energy, which a method's own lowest structures and states couldn't give. These are single points on ωB97X-D3(BJ)'s, so at least one of the two values is poor there.", "ωB97M-V": 7.62, "PBE0-D3(BJ)": 7.83, "r²SCAN-D4": 8.58, "B2GP-PLYP-D3(BJ)": 7.05, "CCSD(T)": 7.69}, {"member": "Cu(NH2)(acac) (X = acac, acetylacetonato)", "note": "The triplet of Cu(NH2)(acac)⁺ lies too close to its singlet to be sure of its spin. In ωB97M-V, Cu(NH2)(acac)⁺ is a mixture of spins (⟨S²⟩ is 0.90, against 0.00 for a pure singlet), and no energy is corrected for that.", "ωB97M-V": 7.97, "PBE0-D3(BJ)": 7.8, "r²SCAN-D4": 7.61, "B2GP-PLYP-D3(BJ)": 7.93}], "agreement": {"margin": 0.05, "all methods": {"on_each_member's_sign": {"agree": 4, "disagree": 0}, "on_each_pair's_order": {"agree": 5, "disagree": 1}}, "PBE0-D3(BJ) against ωB97M-V": {"on_each_member's_sign": {"agree": 4, "disagree": 0}, "on_each_pair's_order": {"agree": 5, "disagree": 0, "too_close_to_tell": 1}, "mean_difference": 0.055, "mean_absolute_difference_as_percent_of_the_mean_size": 1.9, "mean_absolute_difference_in_changes_between_members_as_percent_of_their_mean_size": 18.2}, "r²SCAN-D4 against ωB97M-V": {"on_each_member's_sign": {"agree": 4, "disagree": 0}, "on_each_pair's_order": {"agree": 5, "disagree": 1}, "mean_difference": 0.413, "mean_absolute_difference_as_percent_of_the_mean_size": 6.9, "mean_absolute_difference_in_changes_between_members_as_percent_of_their_mean_size": 59.9}, "B2GP-PLYP-D3(BJ) against ωB97M-V": {"on_each_member's_sign": {"agree": 4, "disagree": 0}, "on_each_pair's_order": {"agree": 6, "disagree": 0}, "mean_difference": -0.392, "mean_absolute_difference_as_percent_of_the_mean_size": 4.6, "mean_absolute_difference_in_changes_between_members_as_percent_of_their_mean_size": 28.9}, "CCSD(T) against ωB97M-V": {"on_each_member's_sign": {"agree": 3, "disagree": 0}, "on_each_pair's_order": {"agree": 3, "disagree": 0}, "mean_difference": 0.0333, "mean_absolute_difference_as_percent_of_the_mean_size": 0.4, "mean_absolute_difference_in_changes_between_members_as_percent_of_their_mean_size": 2.7}}}, {"quantity": "the adiabatic electron affinity, in eV", "methods_and_checks": ["Single points in PySCF, in a triple-zeta basis with diffuse functions (quadruple zeta for CCSD(T)), on ωB97X-D3(BJ) structures, with a shared spin–orbit shift and, unless the value is vertical, zero-point energy. A member may never have been made. Each ion has the lowest form that any start reached. Other isomers weren't searched for, and may lie lower. The check that follows covers only the members that are marked as within it. On 36 measured adiabatic electron affinities of transition metals' compounds (mostly oxides and carbonyls, with only two halides), ωB97M-V is off by a mean of 0.20 eV (9.8%), which passes the limit of 12% that was set beforehand, as do its trends."], "members": [{"member": "CuF(NH2) (X = F)", "note": "The double hybrid lies 0.87 eV outside the other functionals' range for this value. Either side may be wrong, as where one determinant describes a species badly.", "ωB97M-V": 2.37, "PBE0-D3(BJ)": 2.17, "r²SCAN-D4": 2.02, "B2GP-PLYP-D3(BJ)": 3.24, "CCSD(T)": 2.53}, {"member": "CuCl(NH2) (X = Cl)", "note": "The double hybrid lies 0.88 eV outside the other functionals' range for this value. Either side may be wrong, as where one determinant describes a species badly.", "ωB97M-V": 2.7, "PBE0-D3(BJ)": 2.49, "r²SCAN-D4": 2.31, "B2GP-PLYP-D3(BJ)": 3.58, "CCSD(T)": 2.87}, {"member": "Cu(NH2)2 (X = NH2, amido)", "note": "The double hybrid lies 0.84 eV outside the other functionals' range for this value. Either side may be wrong, as where one determinant describes a species badly.", "ωB97M-V": 1.72, "PBE0-D3(BJ)": 1.47, "r²SCAN-D4": 1.29, "B2GP-PLYP-D3(BJ)": 2.56, "CCSD(T)": 1.88}, {"member": "Cu(NH2)(acac) (X = acac, acetylacetonato)", "note": "The double hybrid lies 0.73 eV outside the other functionals' range for this value. Either side may be wrong, as where one determinant describes a species badly.", "ωB97M-V": 1.53, "PBE0-D3(BJ)": 1.34, "r²SCAN-D4": 1.23, "B2GP-PLYP-D3(BJ)": 2.26}], "agreement": {"margin": 0.05, "all methods": {"on_each_member's_sign": {"agree": 4, "disagree": 0}, "on_each_pair's_order": {"agree": 6, "disagree": 0}}, "PBE0-D3(BJ) against ωB97M-V": {"on_each_member's_sign": {"agree": 4, "disagree": 0}, "on_each_pair's_order": {"agree": 6, "disagree": 0}, "mean_difference": -0.213, "mean_absolute_difference_as_percent_of_the_mean_size": 10.2, "mean_absolute_difference_in_changes_between_members_as_percent_of_their_mean_size": 4.6}, "r²SCAN-D4 against ωB97M-V": {"on_each_member's_sign": {"agree": 4, "disagree": 0}, "on_each_pair's_order": {"agree": 6, "disagree": 0}, "mean_difference": -0.368, "mean_absolute_difference_as_percent_of_the_mean_size": 17.7, "mean_absolute_difference_in_changes_between_members_as_percent_of_their_mean_size": 10.3}, "B2GP-PLYP-D3(BJ) against ωB97M-V": {"on_each_member's_sign": {"agree": 4, "disagree": 0}, "on_each_pair's_order": {"agree": 6, "disagree": 0}, "mean_difference": 0.83, "mean_absolute_difference_as_percent_of_the_mean_size": 39.9, "mean_absolute_difference_in_changes_between_members_as_percent_of_their_mean_size": 11.5}, "CCSD(T) against ωB97M-V": {"on_each_member's_sign": {"agree": 3, "disagree": 0}, "on_each_pair's_order": {"agree": 3, "disagree": 0}, "mean_difference": 0.163, "mean_absolute_difference_as_percent_of_the_mean_size": 7.2, "mean_absolute_difference_in_changes_between_members_as_percent_of_their_mean_size": 1.0}}}, {"quantity": "the peak of the total cross section for ionisation by electrons, in Å²", "methods_and_checks": ["The binary-encounter-Bethe (BEB) model, on PySCF's Hartree–Fock orbitals with its threshold moved to DFT's ionisation energy, or on G₀W₀'s levels from ωB97X-D3(BJ). Both have core potentials beyond Ne. On 1 measured peak cross section of a transition metal's compound, BEB on Hartree–Fock's levels is off by 0.30 Å² (2.0%), but that is too few to judge."], "members": [{"member": "CuF(NH2) (X = F)", "BEB on Hartree–Fock's levels": 6.21, "BEB on G₀W₀'s levels": 7.34}, {"member": "CuCl(NH2) (X = Cl)", "BEB on Hartree–Fock's levels": 8.63, "BEB on G₀W₀'s levels": 9.26}, {"member": "Cu(NH2)2 (X = NH2, amido)", "BEB on Hartree–Fock's levels": 8.08, "BEB on G₀W₀'s levels": 9.66}, {"member": "Cu(NH2)(acac) (X = acac, acetylacetonato)", "BEB on Hartree–Fock's levels": 18.4, "BEB on G₀W₀'s levels": 21.6}], "agreement": {"BEB on G₀W₀'s levels against BEB on Hartree–Fock's levels": {"on_each_member's_sign": {"agree": 4, "disagree": 0}, "on_each_pair's_order": {"agree": 5, "disagree": 1}, "mean_difference": 1.64, "mean_absolute_difference_as_percent_of_the_mean_size": 15.8, "mean_absolute_difference_in_changes_between_members_as_percent_of_their_mean_size": 22.0}}}, {"quantity": "the mean static electronic polarisability, in Å³", "methods_and_checks": ["ωB97M-V without its VV10 term, in PySCF, with all electrons in x2c-TZVPPall and diffuse functions. The polarisability is the electronic part alone, from the dipole in small static fields. The check that follows covers only the members that are marked as within it. On 16 measured polarisabilities (of hydrides, halides, three metallocenes and OsO4), ωB97M-V is off by a mean of 0.31 Å³ (3.6%), which passes the limit of 6% that was set beforehand, as do its trends."], "members": [{"member": "CuF(NH2) (X = F)", "ωB97M-V": 6.34}, {"member": "CuCl(NH2) (X = Cl)", "ωB97M-V": 9.51}, {"member": "Cu(NH2)2 (X = NH2, amido)", "ωB97M-V": 10.6}, {"member": "Cu(NH2)(acac) (X = acac, acetylacetonato)", "ωB97M-V": 17.5}]}]}